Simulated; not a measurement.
{"formula": "AuSn2Se4", "space_group": "Cc", "property": "relaxed structure and formation energy", "method": {"name": "r²SCAN+rVV10", "program": "our DFT code"}, "notes": ["The values with spin–orbit coupling rest on a further run, with no atom moved. All the others leave it out. In our tests on six compounds, our DFT code and VASP differed by 0.01 eV per atom on average in the coupling's effect on the formation energy.", "The hull is built from a list of measured and predicted phases of these elements, in the same method. Most of those were relaxed by a learned potential and then loosely by DFT, which in a few left the potential's cell as it was.", "In our tests the cohesive energies of 22 transition metals missed by 0.4 eV per atom on average, and a compound carries its elements' errors in proportion.", "The states at the Fermi level are averaged over about 0.1 eV.", "A label such as Sn1 counts that element's sites, in the structure's order.", "The formation energy is relative to fcc Au, grey Sn and trigonal Se.", "Our list of phases has no other structure of this formula, so none was compared."], "structure": {"cell": {"a": 10.274, "b": 11.808, "c": 7.825, "beta": 131.02}, "sites": [["Au", "4a", 0, 0.1258, 0], ["Sn", "4a", 0.0725, 0.4888, 0.7292], ["Sn", "4a", 0.3451, 0.2386, 0.7743], ["Se", "4a", 0.0612, 0.2564, 0.7391], ["Se", "4a", 0.1239, 0.2708, 0.2928], ["Se", "4a", 0.3238, 0.0063, 0.7645], ["Se", "4a", 0.3324, 0.4794, 0.7101]], "relaxed_in": "r²SCAN+rVV10", "before_relaxation": {"source": "a calculated one from the Alexandria database", "space_group": "Cc", "cell": {"a": 10.421, "b": 12.004, "c": 7.93, "beta": 130.84}, "sites": [["Au", "4a", 0, 0.1363, 0], ["Sn", "4a", 0.0855, 0.4893, 0.7516], ["Sn", "4a", 0.3603, 0.2369, 0.7985], ["Se", "4a", 0.0748, 0.2578, 0.7615], ["Se", "4a", 0.137, 0.272, 0.3117], ["Se", "4a", 0.3387, 0.0057, 0.7891], ["Se", "4a", 0.3428, 0.4808, 0.7295]]}}, "values": {"formation_energy_eV_per_atom": -0.289, "energy_above_hull_meV_per_atom": 91, "cohesive_energy_eV_per_atom": 3.37, "band_gap_eV": 0.0, "states_at_fermi_level_per_eV_per_atom": 0.24, "unenhanced_sommerfeld_coefficient_mJ_per_K2_per_mol_of_atoms": 0.57, "density_g_per_cm3": 6.96, "volume_Å3_per_atom": 25.58, "magnetic_order": "none", "formation_energy_with_spin_orbit_eV_per_atom": -0.279, "band_gap_with_spin_orbit_eV": 0.0, "states_at_fermi_level_with_spin_orbit_per_eV_per_atom": 0.24, "dimensions_of_bonding": 3, "is_polar": true, "nearest_neighbours_Å": {"Au–Se": 2.44, "Sn–Se": 2.75}, "neighbours": {"Au": "6 Se (2 at 2.44 and 4 at 2.94 to 3.31 Å, the nearest two 169° apart)", "Sn1 and Sn2": "6 Se at 2.75 to 2.88 Å [SnSe₆ octahedron, angles 75 to 97°]", "Se1 and Se3": "3 Sn at 2.75 Å and 1 Au at 2.94 to 2.96 Å", "Se2 and Se4": "2 Au (1 at 2.44 and 1 at 3.29 to 3.31 Å) and 3 Sn at 2.77 to 2.88 Å"}, "shortest_distances_of_other_pairs_Å": {"Au–Sn": 3.77, "Sn–Sn": 3.8}, "lowest_mixture_of_other_formulas": [{"formula": "SnSe2", "space_group": "P-3m1", "share_of_atoms": 0.857, "formation_energy_eV_per_atom": -0.443, "structure_is_from": "the Materials Project"}, {"formula": "Au", "share_of_atoms": 0.143}], "energy_above_that_mixture_meV_per_atom": 91}, "notes_on_the_results": {"notes": ["DFT reaches this structure both by itself and after a learned potential has taken the relaxation's first steps. No distortion of lower symmetry was looked for, except any that an order of spins or orbitals brings, so the crystal may be unstable against one.", "The crystal's structure is within 0.1 Å of space group I4_1md.", "Through its 6 Se, Au shares faces with 2 Sn, and corners with 4 Au (Au–Se–Au 116 to 117°) and 12 Sn. Through its 6 Se, each Sn shares a face with 1 Au, edges with 6 Sn, and corners with 6 Au.", "No lower state came from starting with parallel spins.", "Its electrons could fill whole bands, but these overlap the next by at least 0.82 eV."], "on_the_method": {"known_error": "On compounds with a large volume per atom in our tests, it missed measured formation enthalpies by 0.06 eV per atom and volumes by 1.7% on average. Its competing phases and elements may have used any of our builds. Put on one zero, their energies agreed within 0.13 meV per atom in nine of ten, but about one magnetic run in fifty ended in another state."}}, "run_times": {"relaxation_and_ground_state": ["The learned potential PET-MAD, first guess at the structure, which DFT may not use (14 atoms): 18 s on 4 vCPUs (AMD EPYC).", "Our DFT code, r²SCAN+rVV10 single point, 2 runs (14 atoms, 3×3×3 k-mesh, spin-polarised): 38 to 40 s each on 4 vCPUs (AMD EPYC).", "Our DFT code, r²SCAN+rVV10 single point, 3 runs (14 atoms, 90 k-points, light settings): from 12 s to 18 s (spin-polarised) on 16 vCPUs (AMD EPYC), summing to 45 s.", "Our DFT code, r²SCAN+rVV10 relaxation, 4 runs (14 atoms): from 23 s (48 k-points, 7 steps) to 73 s (288 k-points, 5 steps) on 16 vCPUs (AMD EPYC), summing to 3.4 min.", "Our DFT code, r²SCAN+rVV10 single point with band energies (14 atoms, 5×5×5 k-mesh, bands at 173 k-points): 46 s on 16 vCPUs (AMD EPYC).", "Our DFT code, r²SCAN+rVV10 single point with density of states (14 atoms, 60 k-points, 480-point k-mesh for the density of states): 28 s on 16 vCPUs (AMD EPYC).", "Our DFT code, r²SCAN+rVV10+SOC single point with density of states (14 atoms, 60 k-points, 480-point k-mesh for the density of states): 99 s on 16 vCPUs (AMD EPYC).", "Together these used 2.0 vCPU-hours."]}}